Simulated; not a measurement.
{"formula": "Cs3NaIn2Br6", "space_group": "C2/m", "property": "Bader charges", "method": {"name": "r²SCAN+rVV10, with Bader's analysis of the density", "program": "our DFT code", "known_error": "In our tests on over 100 crystals, our DFT code's and VASP's mean charges of an element differed by 0.01 e in the median, and by about 0.3 e at most, in perchlorates, where our DFT code's match a calculation with all the electrons."}, "notes": ["A Bader charge is not an oxidation state: in a salt it's usually smaller, and in an alloy it also counts how the atoms share the space.", "Our own script averages the atoms' charges, and gives any maximum of the density on a bond between two like atoms of a non-metal or metalloid to those atoms.", "The remaining notes are on the crystal's structure and ground state.", "The gap of a halide in r²SCAN+rVV10 is typically 25 to 35% too narrow, by our tests."], "structure": {"cell": {"a": 8.365, "b": 14.321, "c": 8.236, "beta": 109.46}, "sites": [["Cs", "2a", 0, 0, 0], ["Cs", "4g", 0, 0.3231, 0], ["Na", "2d", 0, 0.5, 0.5], ["In", "4h", 0, 0.1637, 0.5], ["Br", "4i", 0.2618, 0, 0.7229], ["Br", "8j", 0.2244, 0.3438, 0.7079]], "relaxed_in": "r²SCAN+rVV10", "starting_structure": "a calculated one from the Alexandria database"}, "values": {"mean_charges_e": {"Cs": 0.83, "Na": 0.89, "In": 0.71, "Br": -0.8}, "mean_basin_volumes_Å3": {"Cs": 39.7, "Na": 10.6, "In": 32.9, "Br": 44.2}}, "ground_state": {"method": "r²SCAN+rVV10", "program": "our DFT code", "energy_above_hull_meV_per_atom": 85, "magnetic_order": "none"}, "run_times": {"this_property": ["Our DFT code, r²SCAN+rVV10 single point with Bader charges (12 atoms, 100 k-points): 12 s on 16 vCPUs (Intel Xeon)."]}}